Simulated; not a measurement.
{"step": "Rh(acac)(cod)* → Rh(cod)* + acac*", "covered_by": "O*, 14 in the cell, or 7.9 a nm²", "abbreviations": {"acac": "acetylacetonate, C5H7O2", "cod": "1,5-cyclooctadiene, C8H12"}, "face": "Rh(211)", "about": "Part of a network of reactions for the thermal atomic layer deposition of Rh on itself. The slab was cut from the crystal at rev-vdW-DF2's lattice (a = 3.811 Å), and is 8.4 Å thick, with its lowest 50% of atoms held. It has (111) terraces three atoms wide, between (100) steps. In rev-vdW-DF2's tests of this slab with Cl, CO and an adatom, a finer k-mesh than the energies' moved an energy of adsorption by up to 0.02 eV (1.3%), a wider cell (where the site was the same) by 0.006 eV (0.4%), and more held layers by 0.03 eV (1.7%), where the percentages are of those energies' mean size. The clean slab has no moment in rev-vdW-DF2, but r²SCAN+rVV10 has a magnetic state that is 2 meV an atom lower, which isn't used.", "method": "Plane-wave PAW DFT in our DFT code. rev-vdW-DF2 made the structures and vibrations, from starts that learned potentials proposed, and r²SCAN+rVV10, optB88-vdW and RPBE are single points on those structures. optB88-vdW is close kin to rev-vdW-DF2, so their agreement shows little. RPBE has no dispersion, so it binds large fragments too weakly, to the slab and to each other. A star marks what is adsorbed. Energies are electronic, with no zero-point energy unless they say so. PET-MAD ran with D3 dispersion. The slab is Rh120, with its lowest 60 atoms held, in a cell of 1.78 nm² by 27.5 Å, with a dipole correction. Its k-mesh is 2×2 shifted for structures and 2×2 shifted for energies, which are extrapolated from a Gaussian smearing of 0.2 eV. Each energy had a search for lower electronic states. rev-vdW-DF2's also tested for a magnet, and the other methods have spin only where it found one. In a bond or a structure the slab's atoms are marked (s) and the layer's (l), and z is from the slab's highest atom under the layer alone. Atoms count as bonded within 1.22 times the sum of their covalent radii plus 0.1 Å, and hollows of different stacking aren't told apart. Wavenumbers are with the slab held still, so by the reduced mass the stretch of a bond to one of its atoms is too low, by up to about half where that atom is much the lighter. The layer is held still too, so the stretch of a heavy atom's bond to one of its light atoms can be several times too low. The layer's copies are spectators, and whatever the equation names is added to them. Every structure has that same count, which stay whole on the slab but are arranged anew, and its energy is taken against the layer alone, as its own search arranged it, which needn't be the lowest way. What is added can squeeze the spectators into the rest of a small cell, which can cost more than on a wide face at this coverage. Only a metal atom that is added, bare or in a complex, may bond to spectators, and not if one of its ligands is their like. Any other bond to one counts as another species, and so as another step. Whether such a layer would form, or last at a process's temperature, isn't tested here. Each reactant and product is at its lowest found, in a cell of its own with the whole layer. But Rh(acac)(cod)* was sought by landing the free molecule, so a lower form may lie behind a barrier. A path may pass through such a form, and the values still count from the given one.", "the_layer_alone_in_rev-vdW-DF2": {"copies_by_their_bonds": {"O to 3 Rh": 13, "O to 2 Rh": 1}}, "search": "The learned potential PET-MAD began 32 scans, tried tops in 64 further arrangements of the spectators, and refined the lowest. A further search put DFT's top on the clean face among the spectators. DFT tried only the lowest few paths, and a lower one may exist. Moves between sites, of the spectators too, are taken to be faster than the step.", "known_errors": ["Against 15 barriers of small molecules on Ru, Rh, Ir and NiAl, derived from measurements (three are those of functionals that match molecular beams, one of them RPBE), the mean absolute error was 0.41 eV (46% of the mean size) in rev-vdW-DF2, 0.50 (55%) in r²SCAN+rVV10, 0.35 (39%) in optB88-vdW and 0.16 (18%) in RPBE. On average rev-vdW-DF2 put the 7 from the gas 0.56 eV (77%) too low, the 5 splittings on the surface 0.29 eV (31%) too low and the 3 recombinations 0.28 eV (22%) too high. In rev-vdW-DF2, 29 differences between them of over 0.2 eV (0.87 on average) were 58% off, and 86% had the right sign. So rev-vdW-DF2 missed our pass mark (0.2 eV and 25%, with differences under 50% off and 85% right in sign). RPBE met it. Trends between faces are barely tested. No measured case had a halogen, a precursor or a large ligand, or was on Mo or a silicide.", "In all 26 whole reactions that were checked against tabulated enthalpies (of metal halides, carbonyls and RuO₄), all four methods put the way from the gaseous precursor to the film too far uphill, by a mean 1.6 to 1.9 eV a molecule (47% to 57% of the mean size). Their spread doesn't show this error, and how it's shared among the steps is unknown.", "That check is of clean faces. Among spectators only two values were checked, water's binding among O on Ru and CO's barrier to burning among O on Rh (with 0.44 of a layer, against the measured 0.5), and the mean absolute error was 0.18 eV (20% of the mean size) in rev-vdW-DF2, 0.33 (37%) in r²SCAN+rVV10, 0.18 (21%) in optB88-vdW and 0.27 (30%) in RPBE. These are too few for a pass.", "A lower arrangement may exist. A fragment that is no step's reactant has seldom had such a start.", "It found one for 1 of the 2 that had none.", "In 14 random cases with no spin in the narrower cells, VASP's r²SCAN+rVV10 gave the saddles' heights over their two ends within 0.008 eV of this program's on average (1.0% of their mean size), and 0.04 eV at worst."], "outcome": "On the lowest proposed path DFT couldn't converge this step's saddle, so the barrier is only an estimate, which may be too high or too low. The top is no stationary point: DFT relaxed it with its reacting coordinates held where PET-MAD's path was highest, and with springs on any other bond within the adsorbate that was about to part. ", "top_above_the_reactants_eV": {"clean": {"rev-vdW-DF2": 0.23, "r²SCAN+rVV10": 0.29, "optB88-vdW": 0.22, "RPBE": 0.25}}, "top_above_the_free_molecule_eV": {"clean": {"rev-vdW-DF2": -3.28, "r²SCAN+rVV10": -3.96, "optB88-vdW": -3.24, "RPBE": 0.09}}, "in_rev-vdW-DF2": {"apart": {"Rh(acac)(cod)*": "C to 1 Rh"}, "at_the_top": {"bonds_to_the_slab_Å": {"C8–Rh(s)": [2.12]}, "own_bonds_Å": {"C2–C6": 1.51, "C6–O7": 1.22, "C6–C8": 1.51, "C8–C10": 1.49, "C10–C11": 1.5, "C10–O15": 1.24, "Rh1–C16": 2.15, "Rh1–C18": 2.15, "C16–C18": 1.41, "C18–C20": 1.52, "C20–C23": 1.55, "Rh1–C26": 2.12, "C23–C26": 1.51, "Rh1–C28": 2.15, "C26–C28": 1.41, "C28–C30": 1.52, "C16–C33": 1.51, "C30–C33": 1.53}, "bader_charge_e": 0.78, "bader_charges_e": {"Rh1": 0.85, "C2": -0.01, "C6": 0.99, "O7": -1.11, "C8": -0.14, "C10": 0.93, "C11": -0.01, "O15": -1.12, "C16": -0.08, "C18": -0.08, "C20": 0.05, "C23": 0.05, "C26": -0.07, "C28": -0.07, "C30": 0.06, "C33": 0.05}, "work_function_eV": {"the_layer_alone": 5.82, "with_it": 4.89}, "wavenumbers_cm-1": "36i 43 50 58 64 69 84 86 92 104 113 129 130 144 151 170 175 197 243 255 270 315 338 352 371 437 440 473 482 499 531 564 597 633 674 679 765 787 802 811 825 859 862 864 884 902 946 954 964 969 979 986 1002 1002 1015 1056 1076 1119 1148 1160 1162 1173 1204 1214 1229 1281 1288 1297 1314 1327 1327 1329 1353 1358 1406 1411 1415 1423 1424 1428 1441 1458 1463 1475 1579 1663 2896 2912 2929 2944 2945 2950 2952 2964 2977 2983 2988 3007 3010 3012 3029 3037 3040 3046 3051", "to_the_nearest_spectators_Å": ["Rh1–O(l) 2.02", "Rh1–O(l) 2.10", "H34–O(l) 2.22"]}}, "notes": ["Rh(acac)(cod)* is bound differently on the clean face (Rh to 5 Rh; C to 1 Rh (×4); O to 1 Rh (×2); H to 1 Rh), so the two faces' values are of unlike states.", "The two faces' tops are bound in unlike ways, so their difference includes a change of path.", "In RPBE the reactant lies above the free molecule at this structure, so barriers and rates from that state mean little there."], "doubts": ["The barrier to getting through the layer from the gas has no estimate here, and may be what limits this step.", "Some of these results are doubtful; see the notes after them."], "notes_on_the_results": {"doubts": ["Rh(acac)(cod)*, with the layer, moves an atom of the slab by about 0.78 Å, so it doesn't simply lie on the face as that was cut.", "Another path has a saddle in rev-vdW-DF2, at +0.66 eV from this top."]}, "run_times": ["a search for a fragment's layers with the learned potential PET-MAD (160 atoms): 5,590 s on 16 vCPUs (Intel Xeon).", "anneals by molecular dynamics, and relaxations with a learned potential, and not DFT (134 atoms): 45 s on one shared H100.", "relaxations with a learned potential, and not DFT (134 atoms): 1 s on one shared H100.", "rev-vdW-DF2 relaxation of a slab in our DFT code, 4 runs (134 atoms): 206 to 1,100 s each on 16 vCPUs (AMD EPYC, Intel Xeon).", "rev-vdW-DF2 single point on a slab in our DFT code, with a search for lower electronic states, 4 runs (134 to 169 atoms): 84 to 604 s each on 16 vCPUs (AMD EPYC).", "a search for a fragment's poses with the learned potential PET-MAD (155 atoms): 2,779 s on 16 vCPUs (AMD EPYC).", "a search for a step's saddles with the learned potential PET-MAD, 3 runs (155 to 169 atoms): 887 to 6,407 s each on 16 vCPUs (AMD EPYC, Intel Xeon).", "a search for a fragment's poses among spectators with the learned potential PET-MAD (169 atoms): 3,794 s on 16 vCPUs (Intel Xeon).", "rev-vdW-DF2 search for a saddle and its ends in our DFT code, with the learned potential PET-MAD choosing the steps (169 atoms): 11,418 s on 16 vCPUs (AMD EPYC).", "r²SCAN+rVV10 single point on a slab in our DFT code, with a search for lower electronic states, 2 runs (134 to 169 atoms): 945 to 1,218 s each on 16 vCPUs (Intel Xeon).", "optB88-vdW single point on a slab in our DFT code, with a search for lower electronic states, 2 runs (134 to 169 atoms): 98 to 208 s each on 16 vCPUs (AMD EPYC, Intel Xeon).", "RPBE single point on a slab in our DFT code, with a search for lower electronic states, 2 runs (134 to 169 atoms): 69 to 104 s each on 16 vCPUs (AMD EPYC, Intel Xeon).", "rev-vdW-DF2 force constants of an adsorbate by finite differences in our DFT code, 6 runs (169 atoms): 1,606 to 5,174 s each on 16 vCPUs (AMD EPYC, Intel Xeon)."]}